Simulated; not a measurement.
{"formula": "RbNa2UBr6", "space_group": "R3", "property": "refractive index and optical absorption", "method": {"name": "r²SCAN+U by independent particles, moved to HSE06's gap, without excitons, local fields, phonons or spin–orbit coupling", "program": "dft", "known_error": "We have no test on magnets, and in our tests on 54 other crystals with direct gaps over 1.2 eV, it missed the refractive index measured below the gap by 3% on average."}, "notes": ["In a magnet one shift for all transitions is crude, and those within an ion's own shell, which colour many such crystals, are missing. With uranium, spin–orbit coupling could lower the edge by anything from almost nothing to about 1.2 eV, and no value from this spectrum is corrected for that. If p, d or f levels of uranium form a band edge, spin–orbit coupling mixes them, which can brighten a weak or forbidden transition, though not one that parity forbids. r²SCAN+U misplaces the f levels of uranium, so the transitions from or to them are unreliable.", "Spin–orbit coupling, which is left out, splits a partly filled f shell, and may change the gap and this spectrum markedly.", "The onsets share the error of HSE06's gap. We have no test on such magnets, and in our tests on four magnetic dioxides of actinides HSE06 missed the measured gap by 0.3 eV on average.", "The remaining notes are on the crystal's structure and ground state.", "The ground state's moments on uranium are the spins alone, without the orbital moments that spin–orbit coupling brings. The real moments on uranium, and their order, may be quite different, or they may vanish.", "In our tests on UO₂, CeO₂ and CeF₃, the gap in r²SCAN+U was about 1 to 3 eV too narrow (against the measured gaps in Chen and Kaltsoyannis, J. Phys. Chem. C 126, 11426, 2022; Lukens et al., Chemical Science, 2023; and Itoh et al., Journal of Luminescence, 2009).", "With spin–orbit coupling a gap in r²SCAN+U is usually too narrow, so it needn't be nearer the real one than the gap without.", "r²SCAN+U can choose the wrong magnetic order, or give one to a crystal that really has none."], "caution": "The crystal's structure or ground state is in some doubt; see the notes after the results.", "structure": {"cell": {"a": 7.669, "c": 20.801}, "sites": [["Rb", "3a", 0, 0, 0], ["Na", "3a", 0, 0, 0.2029], ["Na", "3a", 0, 0, 0.7172], ["U", "3a", 0, 0, 0.5226], ["Br", "9b", 0.0017, 0.3271, 0.1203], ["Br", "9b", 0.0871, 0.7382, 0.2819]], "relaxed_in": "r²SCAN+U (U = 1 eV on uranium)", "starting_structure": "a calculated one from the Alexandria database"}, "values": {"refractive_index_at_long_wavelengths": 1.73, "electronic_permittivity": 2.99, "refractive_index_at_589_nm": 1.77, "birefringence_at_long_wavelengths": 0.001, "birefringence_at_589_nm": 0.001, "abbe_number": 20, "onset_of_direct_absorption_at_1_per_μm_eV": 3.19, "onset_above_band_gap_eV": 0.04, "onset_of_direct_absorption_at_10_per_μm_eV": 3.46, "direct_absorption_at_589_nm_per_μm": 0, "efficiency_of_an_ideal_solar_cell_0.5_μm_thick_by_direct_absorption_percent": 2.0}, "ground_state": {"method": "r²SCAN+U", "program": "dft", "energy_above_hull_meV_per_atom": 34, "magnetic_order": "ferromagnetic", "kind_of_order_is_decided_in_this_method": false}, "notes_on_the_results": {"notes": ["Every transition is moved up by 0.54 eV, which makes the least direct gap 3.15 eV, as in HSE06. That is also its band gap, to within 0.02 eV.", "The transition across r²SCAN+U's least direct gap, at Γ, is forbidden or nearly so: its Kane energy 2|p|²/m is under 0.01 eV. The first transition at that point whose mean Kane energy is 1 eV or more lies 2.47 eV higher.", "The polarisations' onsets lie close together: their spread, from where one reaches 1 per μm to where all do, is 0.01 eV.", "Up to 10 eV, the mean ε₂, smoothed by 0.1 eV, has peaks of 1.3 at 3.6 eV, 3.1 at 6.8 eV and 4.5 at 8.5 eV.", "Sunlight (AM1.5G) offers 1.2 mA/cm² above the band gap of 3.14 eV, of which a film 500 nm thick on a mirror, with no reflection at its front, absorbs 0.8. With only the radiative loss of a perfect absorber with that gap, a film's efficiency would be 2.0%.", "The remaining notes are on the crystal's structure and ground state.", "The magnetic order is undecided, since the lowest states are too close to rank with confidence. The spins lie 7.7 Å or more apart and hardly couple, so they would be paramagnetic at all but the lowest temperatures.", "The gap depends on the order: in r²SCAN+U and on the same k-points, another state, with opposed spins and no net moment, has a gap that is 0.05 eV wider."]}, "run_times": {"this_property": ["HSE06 single point with band energies, 2 runs (10 atoms, 25 k-points, bands at 4 k-points, spin-polarised): 2.4 to 4.6 min each on 16 vCPUs.", "PBEsol+U single point, 3 runs (10 atoms, 2×2×2 k-mesh, spin-polarised): 5 to 35 s each on 4 vCPUs (AMD EPYC), summing to 54 s.", "PBEsol+U search for the lowest filling of the orbitals (10 atoms, 2×2×2 k-mesh, spin-polarised, light settings): 2.3 min on 4 vCPUs (AMD EPYC).", "r²SCAN+U single point with independent-particle optics, 2 runs (10 atoms, 128 k-points, spin-polarised): 88 s (1 k-point for the optics, 37 empty bands) and 5.6 min (73 empty bands, k·p interpolation between the k-points) on 16 vCPUs (Intel Xeon).", "Together these used 4.0 vCPU-hours."]}}